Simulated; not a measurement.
{"formula": "C13H12BrN3O4", "space_group": "Cc", "property": "band gap", "method": {"name": "HSE06, without phonons or spin–orbit coupling, but for the values that name the coupling", "program": "dft", "known_error": ""}, "notes": ["HSE06's band edges were sought on its k-mesh, at points where the ground state's bands lie at or near their edges, and where its own levels pointed to a narrower gap. So a place that symmetry doesn't fix is usually taken from those bands, and is only rough.", "Coordinates of k are in the reciprocal axes of the conventional cell."], "values": {"band_gap_eV": 3.66, "gap_type": "indirect, but nearly direct", "valence_top_at": "near k = (0.01, 1, −0.38)", "conduction_bottom_at": "zone-boundary point k = (0.5, 0.5, −0.5)", "least_direct_gap_eV": 3.67, "least_direct_gap_at": "near k = (0.08, 0.89, −0.43)", "band_gap_with_spin_orbit_eV": 3.65}, "structure": {"cell": {"a": 11.81, "b": 19.608, "c": 7.095, "beta": 125.19}, "sites": [["C", "4a", 0, 0.019, 0], ["C", "4a", 0.0059, 0.2059, 0.4541], ["C", "4a", 0.0221, 0.2399, 0.1825], ["C", "4a", 0.0829, 0.4627, 0.2919], ["C", "4a", 0.1336, 0.1978, 0.3237], ["C", "4a", 0.1394, 0.4736, 0.81], ["C", "4a", 0.1651, 0.4051, 0.3457], ["C", "4a", 0.1866, 0.0573, 0.6255], ["C", "4a", 0.2156, 0.1317, 0.6927], ["C", "4a", 0.2749, 0.466, 0.8797], ["C", "4a", 0.3003, 0.4112, 0.4123], ["C", "4a", 0.3554, 0.4757, 0.4295], ["C", "4a", 0.4597, 0.2993, 0.1079], ["H", "4a", 0.019, 0.2365, 0.7515], ["H", "4a", -0.003, 0.2663, 0.0294], ["H", "4a", 0.1216, 0.3553, 0.3336], ["H", "4a", 0.201, 0.1427, 0.828], ["H", "4a", 0.1976, 0.0453, 0.4867], ["H", "4a", 0.2564, 0.0248, 0.774], ["H", "4a", 0.3213, 0.1446, 0.7557], ["H", "4a", 0.3165, 0.416, 0.8904], ["H", "4a", 0.3509, 0.2851, 0.0125], ["H", "4a", 0.3643, 0.3665, 0.4512], ["H", "4a", 0.4756, 0.3498, 0.1831], ["H", "4a", 0.4767, 0.0423, 0.7368], ["O", "4a", 0.0455, 0.0456, 0.5473], ["O", "4a", 0.0709, 0.0666, 0.0168], ["O", "4a", 0.2448, 0.2094, 0.1532], ["O", "4a", 0.3224, 0.1342, 0.4267], ["N", "4a", 0.1222, 0.176, 0.4972], ["N", "4a", 0.2396, 0.179, 0.3011], ["N", "4a", 0.4431, 0.2558, 0.7634], ["Br", "4a", 0.0275, 0.3949, 0.7355]], "relaxed_in": "r²SCAN+rVV10", "starting_structure": "a measured one from the Crystallography Open Database"}, "ground_state": {"method": "r²SCAN+rVV10", "program": "dft", "energy_above_hull_meV_per_atom": 363, "band_gap_eV": 2.87, "magnetic_order": "none"}, "notes_on_the_results": {"notes": ["The gap with spin–orbit coupling is HSE06's, less the 0.01 eV that the coupling takes from the gap in r²SCAN on this structure."]}, "run_times": {"this_property": ["HSE06 single point with band energies (66 atoms, 16 k-points, bands at 4 k-points): 33 s on 32 vCPUs (AMD EPYC).", "r²SCAN single point, 2 runs (66 atoms): 14 s (16 k-points) and 40 s (60 k-points) on 16 vCPUs (Intel Xeon).", "r²SCAN single point with band energies, 3 runs (66 atoms, 16 k-points): from 40 s (bands at 38 k-points) to 56 s (bands at 62 k-points) on 16 vCPUs (Intel Xeon), summing to 2.5 min.", "r²SCAN+SOC single point with band energies (66 atoms, 16 k-points, with a search for the band edges over many further k-points): 1.9 min on 16 vCPUs (AMD EPYC).", "Together these used 1.7 vCPU-hours.", "Of these, the runs added for a study of the band edges with spin–orbit coupling (methods run: r²SCAN, r²SCAN+SOC) used 85 vCPU-minutes.", "A calculation may also rest on runs that weren't added for it."]}}